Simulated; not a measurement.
{"formula": "CuZrF6", "space_group": "P-1", "property": "surface energy and band edges", "of": {"face": "(0 1 0)", "termination": "F, with 2 F at 1.46 Å beneath it as cut"}, "method": {"name": "r²SCAN on a slab, with HSE06 for the band edges that are marked so", "program": "dft", "known_error": "Magnets with a gap are untested, and on ten faces of other crystals ionisation energies were on average 0.8 eV too low in r²SCAN and 0.4 eV off in HSE06, and up to 1.7 and 1.1 too low."}, "notes": ["The slab was started in the crystal's magnetic order, and no other was tried at the face.", "The moments are sizes, for each element's outermost atoms, however deep those lie. Each is within a sphere whose radius is about 0.4 of its atom's shortest bond, so a change in that bond at the face changes the value by that alone.", "The cut parts a slightly buckled plane of atoms, and a face that ends in the whole plane can have very different values.", "The cut breaks 7.0 Cu–F (2.20 Å) bonds per nm², for the two new faces together.", "The slab's atoms weren't shaken in DFT, so any distortion that orders the orbitals at the face may have been missed. In our tests with a U on six faces whose ions have a choice of orbitals, shaking lowered two surface energies, by 12 and 23%.", "The slab is bare and stoichiometric. A learned potential (PET-OMat) chose its cut and starting positions, from which r²SCAN relaxed it, with its middle held. A reconstruction may have been missed.", "The remaining notes are on the crystal's structure and ground state.", "r²SCAN can choose the wrong magnetic order, or give one to a crystal that really has none."], "caution": "The crystal's structure or ground state is in some doubt; see the notes after the results.", "structure": {"cell": {"a": 5.218, "b": 5.287, "c": 5.51, "alpha": 62.31, "beta": 89.77, "gamma": 62.03}, "sites": [["Cu", "1a", 0, 0, 0], ["Zr", "1f", 0.5, 0, 0.5], ["F", "2i", 0.1414, 0.1042, 0.2429], ["F", "2i", 0.2386, 0.1133, 0.7523], ["F", "2i", 0.3823, 0.4767, 0.2623]], "relaxed_in": "r²SCAN", "starting_structure": "a calculated one from the Materials Project", "slab": {"atoms": 80, "thickness_A": 19.9, "surface_cell": {"a": 5.22, "b": 11.02, "gamma": 89.8}}}, "values": {"surface_energy_J_per_m2": 0.23, "ionisation_energy_eV": 8.0, "electron_affinity_eV": 6.82, "ionisation_energy_hse06_eV": 10.03, "electron_affinity_hse06_eV": 5.31, "gap_at_face_eV": 1.18, "tensile_surface_stress_averaged_over_directions_N_per_m": 0.1, "outer_atoms_move_out_from_slab_middle_A": {"F": -0.04}, "moment_within_spheres_of_topmost_atoms_μB": {"Cu": 0.8}, "their_moment_within_spheres_in_the_crystal_μB": {"Cu": 0.81}}, "ground_state": {"method": "r²SCAN", "program": "dft", "energy_above_hull_meV_per_atom": 44, "magnetic_order": "antiferromagnetic"}, "notes_on_the_results": {"notes": ["The remaining notes are on the crystal's structure and ground state.", "The crystal's relaxation began in space group R-3 with 8 atoms in the primitive cell, and didn't keep that symmetry.", "Without a U, the gap in r²SCAN of a compound with moments on an open d shell can be several times too narrow."]}, "run_times": {"this_property": ["The learned potential PET-OMat, first guess at the structure, which DFT may not use (16 atoms): 12 s on 4 vCPUs (Intel Xeon).", "The learned potential PET-OMat, screening and relaxations of candidate slabs, 3 runs (at most 96 atoms): from 1.8 min (1 face) to 6.4 min (12 faces) on 16 vCPUs, summing to 12 min.", "r²SCAN relaxation in a fixed cell, 6 runs (spin-polarised, cell with vacuum): from 52 s (48 atoms, 6 k-points, 8 steps) to 2.6 min (80 atoms, 10 k-points, 7 steps) on 16 vCPUs (AMD EPYC), summing to 11 min.", "r²SCAN single point, 12 runs (spin-polarised): from 9 s (16 atoms, 56 k-points) to 2.5 min (80 atoms, 12 k-points, cell with vacuum) on 16 vCPUs (AMD EPYC), summing to 10 min.", "r²SCAN single point with band energies, 3 runs (80 atoms, bands at 22 k-points, spin-polarised, cell with vacuum): from 2.2 min (8 k-points) to 4.8 min (12 k-points) on 16 vCPUs (AMD EPYC), summing to 10 min.", "r²SCAN single point with band energies (16 atoms, 32 k-points, bands at 1 k-point, spin-polarised): 20 s on 4 vCPUs (AMD EPYC).", "HSE06 single point with band energies (16 atoms, 32 k-points, bands at 3 k-points, spin-polarised): 44 s on 16 vCPUs (AMD EPYC).", "HSE06 single point, 3 runs (48 atoms, 6 k-points, spin-polarised, cell with vacuum): 58 to 75 min each on 16 vCPUs (AMD EPYC), summing to 3.2 h.", "Together these used 64 vCPU-hours.", "These runs were for 3 cuts of its faces together."]}}